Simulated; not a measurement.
{"formula": "ZnCr2O4", "space_group": "Fd-3m", "property": "relaxed structure and ground state", "method": {"name": "r²SCAN", "program": "dft", "in_general": "The crystal is relaxed with density functional theory in a plane-wave PAW code, using r²SCAN, a meta-GGA functional, with spin. DFT starts from a learned potential's guess (PET-MAD or PET-OMat) where that lies near the starting structure, and from the starting structure too where the guess goes far. A few collinear magnetic orders are tried wherever a moment survives, and the relaxation keeps the starting symmetry unless such an order lowers it. All this is at 0 K, for perfectly ordered crystals, without zero-point energy, spin–orbit coupling, a Hubbard U or long-range dispersion forces."}, "values": {"volume_Å3_per_atom": 10.27, "density_g_per_cm3": 5.39, "formation_energy_eV_per_atom": -2.278, "cohesive_energy_eV_per_atom": 5.11, "band_gap_eV": 2.64, "least_direct_gap_eV": 2.64, "magnetic_order": "antiferromagnetic", "net_spin_moment_μB_per_formula_unit": 0.0, "largest_atomic_spin_moment_μB": 2.4}, "structure": {"origin_choice": 2, "cell": {"a": 8.316}, "sites": [["Zn", "8a", 0.125, 0.125, 0.125], ["Cr", "16d", 0.5, 0.5, 0.5], ["O", "32e", 0.2612, 0.2612, 0.2612]], "relaxed_in": "r²SCAN", "starting_structure": "a measured one from the Crystallography Open Database", "before_relaxation": {"space_group": "Fd-3m", "origin_choice": 2, "cell": {"a": 8.329}, "sites": [["Zn", "8a", 0.125, 0.125, 0.125], ["Cr", "16d", 0.5, 0.5, 0.5], ["O", "32e", 0.2666, 0.2666, 0.2666]]}}, "measured": ["Measured at 298 K: a = 8.329 Å (Levy, American Mineralogist, 2005; COD 9003703). The relaxed volume is 0.5% smaller. In the measured cell, the relaxed fractional coordinates put every atom within 0.08 Å of its measured place. One Zn atom's 4 nearest O in the measured crystal lie at a mean of 2.04 Å, and in the relaxed one the same atoms lie at a mean of 1.96 Å. Either the calculation or the measurement may be at fault, since published coordinates are often much less sure than the cell."], "notes_on_the_results": {"notes": ["Relaxed ZnCr₂O₄: space group Fd-3m, 14 atoms in the primitive cell, 10.27 Å³ per atom, 5.39 g/cm³", "Neighbours: Zn has 4 O at 1.96 Å [ZnO₄ tetrahedron]. Cr has 6 O at 1.99 Å [CrO₆ octahedron, angles 85 to 95°]. O has 1 Zn at 1.96 Å and 3 Cr at 1.99 Å. The shortest Cr–Cr distance is 2.94 Å, Zn–Cr 3.45 Å and Zn–Zn 3.60 Å.", "Formation energy: −2.278 eV per atom, from hcp Zn (space group P6_3/mmc), antiferromagnetic bcc Cr (space group Im-3m) and O₂ molecules.", "Cohesive energy: 5.11 eV per atom, from free atoms. The elements' own are Zn 1.47, Cr 3.49, O 2.84.", "Magnetism: antiferromagnetic, with no net moment. Spins are opposed in 2/3 of the Cr–Cr pairs at 2.94 Å. The spins form (210) layers 0.9 Å apart, two up and two down. The moments within atomic spheres, whose radii are about 0.4 of each atom's shortest bond and so grow with it, are Cr ±2.40 μB.", "This is the lowest state found from six collinear starts. On the structure relaxed from parallel spins, rougher runs with fewer k-points give the states these energies in meV per Cr, by the share of Cr–Cr pairs that are opposed: this order (2/3 at 2.95 Å and 1/3 at 5.10 Å), −34; 2/3 at 2.95 Å and 2/3 at 5.10 Å, −31; half at 2.95 Å and half at 5.10 Å, −24; 1/3 at 2.95 Å and 2/3 at 5.10 Å, −17.9; parallel, 0. With each relaxed and with the full k-points, this state lies 38 meV per Cr below parallel spins. The list leaves out the state without moments, which lies at +2232.", "This order strains the crystal by up to 0.3% and shifts atoms by up to 0.01 Å, which is averaged out in the structure above.", "Band gap (r²SCAN): 2.64 eV, direct. That is in the zone of the magnetic cell, which is twice as large as the crystal's primitive cell and folds its bands."]}, "run_times": {"this_calculation": ["r²SCAN single point, 8 runs: from 2 s (14 atoms, 4×4×4 k-mesh, light settings) to 28 s (14 atoms, 4×4×4 k-mesh, spin-polarised, light settings) on 4 vCPUs (Intel Xeon), summing to 93 s.", "r²SCAN single point (28 atoms, 150 k-points, spin-polarised): 36 s on 16 vCPUs (Intel Xeon).", "r²SCAN relaxation (14 atoms, 4×4×4 k-mesh, spin-polarised, 5 steps): 27 s on 4 vCPUs (Intel Xeon).", "r²SCAN relaxation, 2 runs (28 atoms, 36 k-points, spin-polarised, 5 steps): 2.2 to 2.4 min each on 16 vCPUs (Intel Xeon).", "r²SCAN single point with band energies, 3 runs (28 atoms, 150 k-points, spin-polarised): from 50 s (bands at 19 k-points) to 97 s (bands at 65 k-points) on 16 vCPUs (Intel Xeon), summing to 3.4 min.", "Together these used 2.4 vCPU-hours."]}}